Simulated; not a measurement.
{"formula": "SrMgSnSe4", "space_group": "Fdd2", "property": "the band gap in LAK, TASK, mTASK or HLE17, semilocal stand-ins for a hybrid", "method": {"name": "a meta-GGA made for gaps, starting from the crystal as relaxed in r²SCAN+rVV10", "program": "VASP 6.6.1", "settings": {"functional": "mTASK"}, "run_in": "mTASK", "in_general": "Each meta-GGA is self-consistent on the ground state's structure and magnetic order, without spin–orbit coupling. Against measured gaps, our mean signed errors for s–p semiconductors and for insulators over 4.5 eV were: TASK +0.1 and −0.5 eV, mTASK +0.4 and +0.5, LAK −0.2 and −2.4, HLE17 −0.3 and −1.7, and r²SCAN −0.6 and −2.5. All were low for oxides with empty d shells, and TASK averaged −0.7 in oxides and fluorides. VASP gives the levels, and our own scripts find the band edges. Any check in GPAW calls Libxc through a wrapper of our own for LAK and HLE17, and makes some of its PAW files afresh."}, "values": {"band_gap_in_mTASK_in_eV": 3.16, "excess_of_the_least_direct_gap_over_the_band_gap_in_mTASK_in_eV": 0}, "structure": {"cell": {"a": 21.787, "b": 21.918, "c": 13.425}, "sites": [["Sr", "8a", 0, 0, 0], ["Sr", "8a", 0, 0, 0.496], ["Sr", "16b", 0.0018, 0.2473, 0.9976], ["Mg", "16b", 0.0732, 0.3745, 0.283], ["Mg", "16b", 0.1126, 0.3764, 0.7501], ["Sn", "16b", 0.0693, 0.1252, 0.2067], ["Sn", "16b", 0.1151, 0.1246, 0.7473], ["Se", "16b", 0.0319, 0.1232, 0.8767], ["Se", "16b", 0.0328, 0.3758, 0.6137], ["Se", "16b", 0.037, 0.3743, 0.1026], ["Se", "16b", 0.0389, 0.1268, 0.3875], ["Se", "16b", 0.1231, 0.2147, 0.6286], ["Se", "16b", 0.1236, 0.0365, 0.6249], ["Se", "16b", 0.124, 0.0348, 0.1288], ["Se", "16b", 0.1241, 0.2146, 0.1257]], "relaxed_in": "r²SCAN+rVV10", "starting_structure": "a measured one from the Crystallography Open Database"}, "notes_on_the_results": {"notes": ["Band gap in mTASK, by VASP, on the structure that r²SCAN+rVV10 gave: 3.16 eV, direct, at Γ.", "Band gap in r²SCAN+rVV10 itself, by our DFT code in the ground state: 2.40 eV, direct, at Γ."]}, "run_times": {"this_calculation": ["VASP, mTASK ground state and band-edge search (56 atoms, 2×2×2 k-mesh): 95 min on 60 vCPUs (Intel Xeon)."]}}